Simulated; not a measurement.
{"formula": "NaNbO2", "space_group": "P6_3/mmc", "property": "quasiparticle band gap", "method": {"name": "G₀W₀ from r²SCAN, without phonons or spin–orbit coupling, but for the values that name the coupling", "program": "dft", "known_error": "In our tests on 47 oxides of early transition metals, G₀W₀ from r²SCAN was nearly always too wide: by 0.3 eV on average against ten band gaps, and by 1.2 against 37 edges of absorption. With Ti, V or Cr that is probably partly because our basis is incomplete."}, "notes": ["For the gap with spin–orbit coupling, each band edge is moved as the coupling moves it in r²SCAN.", "The DFT code gives the quasiparticle levels, and our own scripts extrapolate them in plane waves and k-points and interpolate them onto a denser mesh of k-points.", "Coordinates of k are in the reciprocal axes of the conventional cell."], "values": {"band_gap_eV": 2.33, "gap_type": "indirect", "valence_top_at": "Γ", "conduction_bottom_at": "near k = (0.08, 0.08, 0)", "least_direct_gap_eV": 2.45, "least_direct_gap_at": "Γ", "numerical_error_eV": 0.07, "quasiparticle_weight_at_valence_top": 0.75, "quasiparticle_weight_at_conduction_bottom": 0.76, "gap_between_the_same_states_in_r²SCAN_eV": 1.72, "gap_between_the_same_states_with_bare_exchange_eV": 7.4, "band_gap_with_spin_orbit_eV": 2.32, "gap_type_with_spin_orbit": "indirect, but nearly direct", "least_direct_gap_with_spin_orbit_eV": 2.39}, "structure": {"cell": {"a": 2.957, "c": 11.507}, "sites": [["Na", "2a", 0, 0, 0], ["Nb", "2c", "1/3", "2/3", 0.25], ["O", "4f", "1/3", "2/3", 0.6367]], "relaxed_in": "r²SCAN", "starting_structure": "a measured one from the Crystallography Open Database"}, "ground_state": {"method": "r²SCAN", "program": "dft", "energy_above_hull_meV_per_atom": 0, "band_gap_eV": 1.72, "magnetic_order": "none"}, "notes_on_the_results": {"notes": ["On 128 k-points, with the screening and the empty bands cut off at 100 eV, G₀W₀'s gap is an unconverged 2.24 eV. Extrapolating the mesh, from 54 and 128 points, changes that by −0.03 eV. Extrapolating the basis, by runs with harder PAW files and cutoffs of up to 400 eV on a coarser mesh, and by a remainder that is fitted to higher cutoffs in small cells, changes it by +0.12 eV. An edge lies between the mesh's points, where the correction is interpolated. The numerical error is about ±0.07 eV, mostly from the basis.", "Spin–orbit coupling changes r²SCAN's gap by under 0.02 eV."]}, "run_times": {"this_property": ["G₀W₀@r²SCAN quasiparticle energies with their ground state, 6 runs (8 atoms): from 5 s (9 k-points, 232 bands, 100 eV screening cutoff) to 43 s (9 k-points, 1,617 bands, 400 eV screening cutoff) on 4 vCPUs (Intel Xeon), summing to 1.9 min.", "r²SCAN single point with band energies, 2 runs (8 atoms, 128 k-points): 4 s (bands at 26 k-points) and 5 s (bands at 1 k-point) on 4 vCPUs (Intel Xeon).", "r²SCAN+SOC single point with band energies (8 atoms, 128 k-points, with a search for the band edges over many further k-points): 7 s on 16 vCPUs (Intel Xeon).", "Together these used 10 vCPU-minutes."]}}